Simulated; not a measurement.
{"formula": "C30H34N8O8", "space_group": "P-1", "property": "refractive index and optical absorption", "method": {"name": "r²SCAN+rVV10 by independent particles, moved to HSE06's gap, without excitons, local fields, phonons or spin–orbit coupling", "program": "dft", "known_error": "In our tests on three crystals of molecules or rare-gas atoms the refractive index was 6 to 9% too high, partly because their relaxed cells are denser than the measured ones."}, "notes": ["Local fields, which are strong in a molecule or a molecular ion, would lower the index most along its bonds, and can halve the birefringence, though they hardly changed a carbonate's.", "The onsets rest on HSE06's gap, which is too narrow in such crystals, and leave out excitons, which lower a real edge and so take back much of that error, or reverse it. In our two tests, that gap lay 0.3 and 0.4 eV above the measured edge of absorption.", "Coordinates of k are in the reciprocal axes of the conventional cell.", "The remaining notes are on the crystal's structure and ground state.", "In a crystal of molecules, the gap in r²SCAN+rVV10 was typically 35 to 45% narrower than by G₀W₀ in our tests."], "caution": "Some of these results are doubtful; see the notes after them.", "values": {"refractive_index_at_long_wavelengths": 1.8, "electronic_permittivity": 3.23, "refractive_index_at_589_nm": 1.88, "refractive_index_at_589_nm_by_polarisation": {"at 35° from b": 1.53, "at 8° from a": 1.85, "at 45° from c": 2.2}, "birefringence_at_long_wavelengths": 0.524, "birefringence_at_589_nm": 0.665, "abbe_number": 11, "onset_of_direct_absorption_at_1_per_μm_eV": 3.53, "onset_above_band_gap_eV": 0.01, "onset_of_direct_absorption_at_10_per_μm_eV": 3.53, "direct_absorption_at_589_nm_per_μm": 0, "efficiency_of_an_ideal_solar_cell_0.5_μm_thick_by_direct_absorption_percent": 1.0}, "structure": {"cell": {"a": 6.533, "b": 7.796, "c": 15.21, "alpha": 96.65, "beta": 102.5, "gamma": 105.06}, "sites": [["C", "2i", 0.0028, 0.0472, 0.0471], ["C", "2i", 0.124, 0.5684, 0.1149], ["C", "2i", 0.2149, 0.9189, 0.9517], ["C", "2i", 0.22, 0.8225, 0.8611], ["C", "2i", 0.2244, 0.4337, 0.6584], ["C", "2i", 0.2435, 0.9237, 0.3077], ["C", "2i", 0.2577, 0.3216, 0.5886], ["C", "2i", 0.28, 0.8072, 0.2343], ["C", "2i", 0.3259, 0.5707, 0.0984], ["C", "2i", 0.3644, 0.5026, 0.3664], ["C", "2i", 0.4118, 0.3991, 0.2978], ["C", "2i", 0.4704, 0.7548, 0.4964], ["C", "2i", 0.468, 0.3543, 0.5754], ["C", "2i", 0.487, 0.2994, 0.8465], ["C", "2i", 0.49, 0.8208, 0.2225], ["H", "2i", -0.0253, 0.4687, 0.0734], ["H", "2i", 0.042, 0.9656, 0.0986], ["H", "2i", 0.0641, 0.4118, 0.6717], ["H", "2i", 0.0964, 0.8321, 0.6727], ["H", "2i", 0.0734, 0.9135, 0.3074], ["H", "2i", 0.135, 0.1751, 0.067], ["H", "2i", 0.1204, 0.2113, 0.5475], ["H", "2i", 0.1707, 0.8309, 0.5807], ["H", "2i", 0.2003, 0.472, 0.376], ["H", "2i", 0.1996, 0.1313, 0.4303], ["H", "2i", 0.2635, 0.8435, 1.0049], ["H", "2i", 0.2843, 0.2884, 0.2507], ["H", "2i", 0.3451, 0.0479, 0.968], ["H", "2i", 0.3362, 0.4723, 0.0443], ["H", "2i", 0.3251, 0.2949, 0.8552], ["H", "2i", 0.3679, 0.6751, 0.8009], ["H", "2i", 0.3696, 0.0784, 0.7312], ["O", "2i", 0.0699, 0.8677, 0.6129], ["O", "2i", 0.0904, 0.8203, 0.7888], ["O", "2i", 0.2765, 0.7359, 0.4944], ["O", "2i", 0.375, 0.743, 0.8666], ["N", "2i", 0.0982, 0.6835, 0.1805], ["N", "2i", 0.3601, 0.1276, 0.4379], ["N", "2i", 0.3859, 0.5701, 0.714], ["N", "2i", 0.4079, 0.0282, 0.3706]], "relaxed_in": "r²SCAN+rVV10", "starting_structure": "a measured one from the Crystallography Open Database"}, "ground_state": {"method": "r²SCAN+rVV10", "program": "dft", "energy_above_hull_meV_per_atom": 207, "magnetic_order": "none"}, "notes_on_the_results": {"notes": ["Every transition is moved up by 0.77 eV, which makes the least direct gap 3.53 eV, as in HSE06. That is also its band gap, to within 0.02 eV.", "The transition across r²SCAN+rVV10's least direct gap, at the zone-boundary point k = (0, 0.5, 0), is allowed: its Kane energy 2|p|²/m is 1.22 eV, as a mean over polarisations.", "Some polarisation reaches 1 per μm at 3.53 eV, but from 3.97 to 4.14 eV none does, and only at 4.29 eV do they all. The first polarisation lies at 40° from c and the last at 36° from c, 70° apart. In between, the strongest absorption falls back to 0.00 per μm, at 3.97 eV.", "Up to 11 eV, the mean ε₂, smoothed by 0.1 eV, has 7 peaks, of which the lowest in energy and the most prominent are 5.5 at 3.6 eV, 1.8 at 5.1 eV, 3.1 at 6.4 eV and 1.6 at 7.9 eV.", "A weaker band lies below the main absorption, and the onset at 1 per μm may be either's."]}, "run_times": {"this_property": ["HSE06 single point with band energies (80 atoms, 12 k-points, bands at 6 k-points): 36 s on 32 vCPUs (Intel Xeon).", "r²SCAN+rVV10 single point with independent-particle optics (80 atoms, 30 k-points, 303 bands, k·p interpolation between the k-points): 59 s on 16 vCPUs (AMD EPYC).", "r²SCAN+rVV10 single point with independent-particle optics (80 atoms, 30 k-points, 1 k-point for the optics, 109 empty bands): 52 s on 16 vCPUs (AMD EPYC).", "Together these used 49 vCPU-minutes."]}}